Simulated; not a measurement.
{"formula": "In5As3S3", "space_group": "Pmm2", "property": "lattice thermal conductivity", "of": {"temperature_K": 600}, "method": {"name": "the phonons' Boltzmann equation with three-phonon, four-phonon and isotope scattering, and wave-like tunnelling between branches, on forces from r²SCAN+rVV10", "program": "The DFT code, phono3py 4.13 and FourPhonon 1.3, with our own scripts for the force constants", "known_error": "In our test of r²SCAN near 300 K on 7 crystals with such strongly damped phonons, it was typically a factor of 1.4 from the measured value, and mostly too low."}, "notes": ["The crystal is taken as perfectly ordered, and any mixing of its elements on one kind of site, as in a solid solution, would usually lower the conductivity, and greatly if their masses differ widely.", "The conductivity is a mean over directions, for the perfect lattice as it is at 0 K, whether or not that survives to this temperature.", "The force constants were fitted to the forces in 128 randomly displaced supercells, with Born charges found by perturbation theory with r²SCAN.", "The strongest bonds set the cubic forces' share, which says little of a loosely held atom.", "The carriers' medians are weighted by the heat that each mode carries, and that of the free path needn't be the product of the other two. These medians follow whichever modes still carry the heat, so more scattering can raise them.", "Branches are counted from the lowest at each wavevector.", "The phonons' mesh has 825 wavevectors, and a listed mode's share of the heat is that of all its equivalent wavevectors together. The modes nearest Γ also stand for the longer waves that the mesh misses, so their shares, and those of the lowest frequencies, depend on the mesh. The four-phonon rates are sampled at random, so the lifetime and share of a mode that is scattered mostly that way can be far off.", "Tunnelling between branches is in the conductivity, and is left out of the shares of the heat and of the medians.", "The grains' walls are taken to scatter every phonon.", "An element's sites are numbered in the order in which the structure lists them.", "Wavevectors q are in the reciprocal axes of the conventional cell."], "caution": "Some of these results are doubtful; see the notes after them.", "values": {"conductivity_W_per_m_K": 1.7, "conductivity_by_axis_W_per_m_K": null, "isotopically_pure_conductivity_W_per_m_K": 1.7, "conductivity_in_100_nm_grains_W_per_m_K": 1.2, "frequency_below_which_heat_is_carried_in_100_nm_grains_cm-1": {"50%": 38, "90%": 107}, "percent_of_heat_by_the_lowest_three_branches_in_100_nm_grains": 59, "lattice_thermal_diffusivity_mm2_per_s": 1.2, "isochoric_heat_capacity_MJ_per_m3_K": 1.45, "heat_carriers": {"median_free_path_nm": 31, "median_speed_km_per_s": 1.7, "median_lifetime_ps": 16, "percent_of_heat_capacity_that_carries_half_the_heat": 0.85}, "frequency_below_which_heat_is_carried_cm-1": {"50%": 29, "90%": 77}, "percent_of_heat_by_frequency_cm-1": {"0 to 20": 25, "20 to 40": 41, "40 to 60": 16, "60 to 80": 8, "80 to 100": 2, "100 to 120": 2, "120 to 140": 3, "over 140": 3}, "percent_of_heat_by_branch": {"1": 26, "2": 25, "3": 19, "4": 6, "5": 3, "6": 2, "7 to 33": 19}, "modes_that_carry_the_most_heat": [{"branch": 3, "at": "q = (0, 1/5, 0)", "equivalent_wavevectors": 2, "frequency_cm-1": 20, "speed_km_per_s": 3.5, "lifetime_ps": 64, "percent_of_heat": 3.0}, {"branch": 3, "at": "q = (1/15, 0, 0)", "equivalent_wavevectors": 2, "frequency_cm-1": 21, "speed_km_per_s": 3.9, "lifetime_ps": 48, "percent_of_heat": 2.8}, {"branch": 2, "at": "q = (1/15, 0, 0)", "equivalent_wavevectors": 2, "frequency_cm-1": 13, "speed_km_per_s": 2.4, "lifetime_ps": 120, "percent_of_heat": 2.7}, {"branch": 3, "at": "q = (0, 0, 1/11)", "equivalent_wavevectors": 2, "frequency_cm-1": 16, "speed_km_per_s": 3.1, "lifetime_ps": 71, "percent_of_heat": 2.5}, {"branch": 3, "at": "q = (1/15, 1/5, 0)", "equivalent_wavevectors": 4, "frequency_cm-1": 24, "speed_km_per_s": 3.1, "lifetime_ps": 37, "percent_of_heat": 2.3}, {"branch": 2, "at": "q = (0, 1/5, 1/11)", "equivalent_wavevectors": 4, "frequency_cm-1": 13, "speed_km_per_s": 1.9, "lifetime_ps": 94, "percent_of_heat": 2.1}, {"branch": 2, "at": "q = (1/15, 1/5, 0)", "equivalent_wavevectors": 4, "frequency_cm-1": 18, "speed_km_per_s": 2.4, "lifetime_ps": 51, "percent_of_heat": 1.9}, {"branch": 2, "at": "q = (0, 0, 1/11)", "equivalent_wavevectors": 2, "frequency_cm-1": 12, "speed_km_per_s": 2.2, "lifetime_ps": 100, "percent_of_heat": 1.8}], "heat_capacity_weighted_anharmonic_linewidth_percent_of_frequency": 5.4, "that_linewidth_without_four_phonon_scattering_percent": 2.0, "cubic_forces_at_classical_thermal_displacements_percent_of_harmonic": 27, "four_phonon_percent_of_heat_carrying_phonons_scattering": 41, "tunnelling_percent_of_conductivity": 8}, "structure": {"cell": {"a": 4.167, "b": 12.451, "c": 5.933}, "sites": [["In", "1a", 0, 0, 0], ["In", "2g", 0, 0.3485, 0.0274], ["In", "2h", 0.5, 0.1768, 0.5052], ["As", "1c", 0.5, 0, 0.2634], ["As", "2g", 0, 0.1779, 0.7669], ["S", "1b", 0, 0.5, 0.7775], ["S", "2h", 0.5, 0.3461, 0.2776]], "relaxed_in": "r²SCAN+rVV10", "starting_structure": "a calculated one, made by putting other elements into a structure from the Materials Project or the Crystallography Open Database and relaxing it with the learned potential PET-OMat"}, "ground_state": {"method": "r²SCAN+rVV10", "program": "dft", "energy_above_hull_meV_per_atom": 55, "magnetic_order": "none"}, "notes_on_the_results": {"notes": ["The values by direction aren't settled, since the mesh of phonons is too coarse for them.", "The conductivity would be 108% higher without four-phonon scattering, and unchanged in the relaxation-time approximation. The rise without four-phonon scattering is more than those collisions' share suggests, partly since it rests on modes with little other scattering, which are sampled coarsely.", "Our own correction for the longest sound waves, which phono3py's mesh samples poorly, gives 12% of the conductivity.", "Tunnelling isn't calculated again for the mean values without four-phonon scattering, with one isotope of each element and in grains, but is held at 0.13 W/(m K).", "By the fitted force constants, the lowest optical mode at Γ is 31 cm⁻¹, moving the atoms mostly along a, with 73% of its kinetic energy on In (44% on In2 and 29% on In3) and 17% on As (17% on As2); and the lowest mode of the waves that double the cell, at q = (0, 1/2, 0), is 9 cm⁻¹, moving the atoms mostly along a, with 66% of its kinetic energy on In (27% on In3 and 24% on In2) and 28% on As (18% on As2). Under 40 cm⁻¹ the fit can be off by tens of cm⁻¹, and can hide a weak instability.", "At 600 K its phonons are strongly damped. Heat then also shifts their frequencies, which is left out, and can change the value by a third or more.", "In its harmonic spectrum, by frozen waves, a mode at Γ or on the zone's boundary is too soft, beside the calculation's noise, to be sure of its frequency or that it's real.", "The remaining notes are on the crystal's structure and ground state.", "At its size, the gap in r²SCAN+rVV10 is typically 20 to 40% too narrow, by our tests, and can be under half the real one."]}, "run_times": {"this_property": ["Drawing of randomly displaced supercells: 1 s on 4 vCPUs (AMD EPYC).", "r²SCAN+rVV10 single point, 42 runs: from 14 s (33 atoms, 8 k-points) to 4.3 min (55 atoms, 6 k-points) on 4 vCPUs, summing to 36 min.", "r²SCAN+rVV10 single point, 81 runs: from 7 s (33 atoms, 8 k-points) to 33 s (33 atoms, 24 k-points) on 16 vCPUs, summing to 22 min.", "r²SCAN+rVV10 single point, 9 runs: from 3 s to 4 s (both of those: 55 atoms, 2×2×2 k-mesh) on one H100 GPU, summing to 30 s.", "r²SCAN DFPT permittivity and Born charges with their ground state (11 atoms, 150 k-points, further k-points of its own for the field's response): 65 s on 16 vCPUs (AMD EPYC).", "phono3py and FourPhonon, phonon Boltzmann transport with three-phonon scattering and randomly sampled four-phonon processes, after a fit of force constants to given forces (11 atoms, 825 three-phonon q-points): 2.8 min on 16 vCPUs (Intel Xeon).", "Together these used 9.3 vCPU-hours and 30 s of an H100."]}}